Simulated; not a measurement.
{"step": "CpH* → (Cp)* + H*", "abbreviations": {"CpH": "cyclopentadiene, C5H6", "Cp": "cyclopentadienyl, C5H5"}, "face": "Ir(100)", "about": "Part of a network of reactions for the thermal atomic layer deposition of Ir on itself. The slab was cut from the crystal at rev-vdW-DF2's lattice (a = 3.859 Å), and is 7.7 Å thick, with its lowest 60% of atoms held. In rev-vdW-DF2 its surface energy is 22% above that of the lowest face that was tried, (111). In rev-vdW-DF2's tests of this slab with Cl, CO and an adatom, a finer k-mesh than the energies' moved an energy of adsorption by up to 0.009 eV (0.5%), a wider cell (where the site was the same) by 0.02 eV (0.9%), and more held layers by 0.06 eV (3.3%), where the percentages are of those energies' mean size. This face is as it was cut. A real clean Ir(100) takes on a denser, nearly hexagonal top layer, which many adsorbates undo, and which wasn't calculated.", "method": "Plane-wave PAW DFT in our DFT code. rev-vdW-DF2 made the structures and vibrations, from starts that learned potentials proposed, and r²SCAN+rVV10, optB88-vdW and RPBE are single points on those structures. optB88-vdW is close kin to rev-vdW-DF2, so their agreement shows little, and RPBE has no dispersion, so it binds large fragments too weakly. A star marks what is adsorbed. Each fragment is alone in its cell on a clean face, where a film that grows is crowded and rough. Energies are electronic, with no zero-point energy unless they say so. The slab is Ir80, with its lowest 48 atoms held, in a cell of 1.19 nm² by 25 Å, with a dipole correction. Its k-mesh is 2×2 shifted for structures and 3×3 shifted for energies, which are extrapolated from a Gaussian smearing of 0.2 eV. Each energy had a search for lower electronic states. rev-vdW-DF2's also tested for a magnet, and the other methods have spin only where it found one. Wavenumbers are with the slab held still, so by the reduced mass the stretch of a bond to one of its atoms is too low, by up to about half where that atom is much the lighter. Reactants and products are each at their lowest found, and apart, from runs that aren't among those timed here. Free molecules and solids were relaxed in rev-vdW-DF2 too, in cells and meshes of their own, and each method has one cutoff for them and the slab. Atoms count as bonded within 1.22 times the sum of their covalent radii plus 0.1 Å, and hollows of different stacking aren't told apart.", "search": "The learned potential PET-MAD began 18 scans and 40 guesses with the bonds half made, and refined the lowest, which it also tried at 24 other places. Another learned potential climbed from 32 copies of the lowest tops. DFT tried 2 of the lowest paths, and a lower one may exist. Moves between sites and conformers are taken to be faster than the step. One calculator jumped between all these structures, which is the likely cause of any warning on its trajectory's energy.", "known_errors": ["Against 15 barriers of small molecules on Ru, Rh, Ir and NiAl, derived from measurements (three are those of functionals that match molecular beams, one of them RPBE), the mean absolute error was 0.41 eV (46% of the mean size) in rev-vdW-DF2, 0.50 (55%) in r²SCAN+rVV10, 0.35 (39%) in optB88-vdW and 0.16 (18%) in RPBE. On average rev-vdW-DF2 put the 7 from the gas 0.56 eV (77%) too low, the 5 splittings on the surface 0.29 eV (31%) too low and the 3 recombinations 0.28 eV (22%) too high. In rev-vdW-DF2, 29 differences between them of over 0.2 eV (0.87 on average) were 58% off, and 86% had the right sign. So rev-vdW-DF2 missed our pass mark (0.2 eV and 25%, with differences under 50% off and 85% right in sign). RPBE met it. Trends between faces are barely tested. No measured case had a halogen, a precursor or a large ligand, or was on Mo or a silicide.", "A random 162 steps were searched again on PET-MAD alone, about three times as hard and from another seed. In rev-vdW-DF2 its top was over 0.1 eV lower (about 14% of a typical barrier) in 24, and that much higher in 11. Only 10 of the lower ones were converged saddles that lead to the products, and those were at most 0.5 eV lower.", "As a test of the program alone, VASP made r²SCAN+rVV10 single points on the same structures for 1099 steps of smaller fragments without spin. Its barriers differed from our DFT code's by a mean 0.004 eV (0.6% of their mean size), and by at most 0.03."], "outcome": "The top is a saddle that was converged on DFT's forces, with a negative curvature along its mode. DFT relaxations from its two sides gave the structures before and after it. Those could stop at 0.05 eV/Å, so either may be a shelf and no true minimum.", "top_above_the_reactants_eV": {"rev-vdW-DF2": 0.33, "r²SCAN+rVV10": 0.27, "optB88-vdW": 0.4, "RPBE": 0.4, "range": "0.13 eV, 37% of their mean size (0.13 eV without RPBE)"}, "top_above_the_free_molecule_eV": {"rev-vdW-DF2": -2.72, "r²SCAN+rVV10": -3.17, "optB88-vdW": -2.51, "RPBE": -1.2, "range": "1.97 eV, 82% of their mean size (0.66 eV without RPBE)", "signs": "agree"}, "reaction_energy_eV": {"rev-vdW-DF2": -0.71, "r²SCAN+rVV10": -0.85, "optB88-vdW": -0.65, "RPBE": -0.61, "range": "0.24 eV, 34% of their mean size (0.20 eV without RPBE)", "signs": "agree"}, "rates": {"about": "By transition-state theory, at kT/h over the highest in free energy of the top and the two sides, with no tunnelling, diffusion or count of equivalent paths. Where two fragments meet, a constant is per site, and is to be multiplied by both coverages. The adsorbate's atoms vibrate harmonically on a rigid slab, with imaginary modes and those under 50 cm⁻¹ raised to that, which understates the entropy of what is loosely bound.", "°C": [200, 300, 400], "forward": {"rev-vdW-DF2_zero_point_change_to_the_top_eV": -0.14, "rev-vdW-DF2_prefactor_over_the_top_at_300_°C_per_s": "2.0e+13", "log10_rate_constant_per_s": {"rev-vdW-DF2": [11.2, 11.6, 11.9], "r²SCAN+rVV10": [11.8, 12.1, 12.4], "optB88-vdW": [10.4, 11.0, 11.4], "RPBE": [10.4, 11.0, 11.4], "range": [1.4, 1.1, 1.0], "range_without_RPBE": [1.4, 1.1, 1.0]}}, "backward": {"rev-vdW-DF2_zero_point_change_to_the_top_eV": 0.0, "rev-vdW-DF2_prefactor_over_the_top_at_300_°C_per_s": "6.8e+12", "log10_rate_constant_per_s": {"rev-vdW-DF2": [1.7, 3.6, 5.0], "r²SCAN+rVV10": [0.8, 2.9, 4.4], "optB88-vdW": [1.6, 3.6, 5.0], "RPBE": [2.0, 3.9, 5.3], "range": [1.2, 1.0, 0.9], "range_without_RPBE": [0.9, 0.7, 0.6]}}, "from_the_gas": {"about": "Of an ideal gas that is trapped at every collision, and then either leaves or takes this step, on 15 sites a nm².", "collisions_per_site_and_s_at_10_Pa": [9900.0, 9000.0, 8300.0], "log10_chance_per_collision": {"rev-vdW-DF2": [0.0, 0.0, 0.0], "r²SCAN+rVV10": [0.0, 0.0, 0.0], "optB88-vdW": [0.0, 0.0, 0.0], "RPBE": [0.0, 0.0, 0.0], "range": [0.0, 0.0, 0.0], "range_without_RPBE": [0.0, 0.0, 0.0]}}}, "in_rev-vdW-DF2": {"apart": {"CpH*": "C to 1 Ir (×4)", "(Cp)*": "C to 1 Ir (×5)", "H*": "H to 2 Ir"}, "along_the_path": {"before": {"eV_against_the_top_on_the_structures_mesh": -0.13, "parting_C7–H8_Å": 1.16, "bonded": "C to 1 Ir (×4); H to 1 Ir"}, "top": {"eV_against_the_top_on_the_structures_mesh": 0.0, "parting_C7–H8_Å": 1.45, "bonded": "C to 1 Ir (×5); H to 1 Ir"}, "after": {"eV_against_the_top_on_the_structures_mesh": -0.89, "parting_C7–H8_Å": 2.51, "bonded": "C to 1 Ir (×5); H to 2 Ir"}}, "at_the_top": {"bonds_to_the_slab_Å": {"C1–Ir(s)": [2.26], "C3–Ir(s)": [2.24], "C5–Ir(s)": [2.13], "C7–Ir(s)": [2.32], "H8–Ir(s)": [1.65], "C10–Ir(s)": [2.13]}, "own_bonds_Å": {"C1–C3": 1.43, "C3–C5": 1.49, "C5–C7": 1.52, "C1–C10": 1.48, "C7–C10": 1.52}, "bader_charge_e": -0.06, "bader_charges_e": {"C1": -0.09, "C3": -0.09, "C5": -0.09, "C7": -0.08, "C10": -0.09}, "work_function_eV": {"clean": 5.81, "with_it": 4.74}, "d_band_centre_of_the_bonded_atoms_when_clean_eV": -2.02, "largest_move_of_a_slab_atom_Å": 0.13, "wavenumbers_cm-1": "738i 107 133 144 336 364 420 438 590 659 730 736 796 850 867 921 926 931 948 1028 1042 1119 1163 1215 1251 1290 1342 2018 2911 3021 3026 3094 3106", "structure_Å": "C1 0.00 0.00 2.15; H2 0.13 -1.01 2.54; C3 1.03 1.00 2.15; H4 2.03 0.84 2.56; C5 0.42 2.35 2.06; H6 0.85 3.14 2.68; C7 -1.07 2.13 2.18; H8 -2.01 3.12 1.71; H9 -1.47 2.53 3.13; C10 -1.33 0.64 2.06; H11 -2.14 0.23 2.68; Ir(s) 0.99 0.05 0.12; Ir(s) 0.94 2.83 0.05; Ir(s) -1.80 2.84 0.10; Ir(s) -1.79 0.10 0.05"}}, "notes": ["No barrier was sought between the gas and its adsorbed state."], "run_times": ["a search for a fragment's poses with the learned potential PET-MAD (91 atoms): 599 s on 16 vCPUs (AMD EPYC).", "a search for a step's saddles with the learned potential PET-MAD (91 atoms): 2,583 s on 16 vCPUs (Intel Xeon).", "rev-vdW-DF2 search for a saddle and its ends in our DFT code, with the learned potential PET-MAD choosing the steps, 2 runs (91 atoms): 474 to 1,176 s each on 16 vCPUs (AMD EPYC).", "rev-vdW-DF2 relaxation of a slab in our DFT code (80 atoms): 58 s on 16 vCPUs (Intel Xeon).", "rev-vdW-DF2 single point on a slab in our DFT code, with a search for lower electronic states, 3 runs (80 to 91 atoms): 29 to 680 s each on 16 vCPUs (AMD EPYC).", "r²SCAN+rVV10 single point on a slab in our DFT code, with a search for lower electronic states, 2 runs (80 to 91 atoms): 193 to 209 s each on 16 vCPUs (AMD EPYC).", "optB88-vdW single point on a slab in our DFT code, with a search for lower electronic states, 2 runs (80 to 91 atoms): 49 to 60 s each on 16 vCPUs (AMD EPYC).", "RPBE single point on a slab in our DFT code, with a search for lower electronic states, 2 runs (80 to 91 atoms): 56 to 64 s each on 16 vCPUs (AMD EPYC).", "searches for saddles and their ends with a learned potential, and not DFT (91 atoms): 14 s on one shared H100.", "rev-vdW-DF2 force constants of an adsorbate by finite differences in our DFT code, 2 runs (91 atoms): 763 to 952 s each on 16 vCPUs (AMD EPYC, Intel Xeon)."]}